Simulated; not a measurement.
{"formula": "Ti2VPd", "space_group": "P4_2/mmc", "property": "altermagnetism and spin splitting", "method": {"name": "r²SCAN", "program": "dft", "known_error": "Its classing of a given order agreed with a second analysis for all 137 antiferromagnets in our tests, so it is as sure as the calculated order and structure."}, "notes": ["The remaining notes are on the crystal's structure and ground state.", "r²SCAN can give a metal moments that are too large, or that the real one lacks, and can choose the wrong order."], "values": {"is_altermagnet": false, "largest_spin_moment_within_a_sphere_μB": 1.34}, "structure": {"cell": {"a": 4.984, "c": 4.94}, "sites": [["Ti", "4j", 0.2539, 0, 0], ["V", "2f", 0.5, 0.5, 0.25], ["Pd", "2c", 0, 0.5, 0]], "relaxed_in": "r²SCAN", "starting_structure": "a calculated one from the Open Quantum Materials Database"}, "ground_state": {"method": "r²SCAN", "program": "dft", "energy_above_hull_meV_per_atom": 66, "magnetic_order": "antiferromagnetic"}, "notes_on_the_results": {"notes": ["In the calculated order, spins are opposed in all of the V–V pairs at 2.47 Å. The real crystal's pattern can be another.", "It isn't an altermagnet, since an inversion takes one spin's atoms to the other's, which makes the two spins' bands the same at every k-point. None of the orders that were searched is one.", "The remaining notes are on the crystal's structure and ground state.", "The crystal lies 66 meV per atom above another structure of this formula, one from OQMD in space group P4/mmm."]}}